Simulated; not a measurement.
{"formula": "Y7Ta3O18", "space_group": "P-1", "property": "electric field gradients and quadrupole couplings", "method": {"name": "r²SCAN", "program": "dft", "known_error": "In our tests on 74 crystals, 83 quadrupole couplings of various elements lay typically 10% from the measured ones, and within 25% four times in five, though small ones can be far off."}, "notes": ["The gradients are for atoms at rest. Vzz is the tensor's principal value of largest size. A coupling is the size of eQVzz/h, for the isotope's tabulated quadrupole moment Q (Stone, IAEA, INDC(NDS)-0833, 2021). A site's number counts its element's sites in the structure's order.", "Spin–orbit coupling is left out, which can move the gradients at and beside Ta. In our tests it moved some heavy elements' by next to nothing, and Bi's in Bi₂Se₃ by over half.", "The remaining notes are on the crystal's structure and ground state.", "In a wide-gap oxide of Ti, V, Nb, Ta, Mo or W, the gap in r²SCAN is typically 0 to 15% below the measured edge of absorption, by our tests."], "caution": "Some of these results are doubtful; see the notes after them.", "values": {"sites": {"Y1": {"Vzz_1e21_V_per_m2": 11.9, "asymmetry": 0.95}, "Y2": {"Vzz_1e21_V_per_m2": -7.0, "asymmetry": 0.47}, "Y3": {"Vzz_1e21_V_per_m2": 4.57, "asymmetry": 0.86}, "Y4": {"Vzz_1e21_V_per_m2": 12.3, "asymmetry": 0.9}, "Y5": {"Vzz_1e21_V_per_m2": 11.8, "asymmetry": 0.83}, "Y6": {"Vzz_1e21_V_per_m2": -9.6, "asymmetry": 0.84}, "Y7": {"Vzz_1e21_V_per_m2": -8.63, "asymmetry": 0.94}, "Y8": {"Vzz_1e21_V_per_m2": 12.4, "asymmetry": 0.62}, "Ta1": {"Vzz_1e21_V_per_m2": 31.9, "asymmetry": 0.46, "isotope": "181Ta", "quadrupole_coupling_size_MHz": 2448, "highest_NQR_line_MHz": 513}, "Ta2": {"Vzz_1e21_V_per_m2": -46.2, "asymmetry": 0.81, "isotope": "181Ta", "quadrupole_coupling_size_MHz": 3544, "highest_NQR_line_MHz": 706}, "Ta3": {"Vzz_1e21_V_per_m2": -8.54, "asymmetry": 0.69, "isotope": "181Ta", "quadrupole_coupling_size_MHz": 655, "highest_NQR_line_MHz": 133}, "Ta4": {"Vzz_1e21_V_per_m2": 32.6, "asymmetry": 0.46, "isotope": "181Ta", "quadrupole_coupling_size_MHz": 2502, "highest_NQR_line_MHz": 524}, "O1": {"Vzz_1e21_V_per_m2": 0.49, "asymmetry": 0.68, "Vzz_axis": "at 85° to its shortest bond (to Y)", "isotope": "17O", "quadrupole_coupling_size_MHz": 0.302, "highest_NQR_line_MHz": 0.084}, "O2": {"Vzz_1e21_V_per_m2": -0.83, "asymmetry": 0.91, "Vzz_axis": "at 22° to its shortest bond (to Y)", "isotope": "17O", "quadrupole_coupling_size_MHz": 0.511, "highest_NQR_line_MHz": 0.137}, "O3": {"Vzz_1e21_V_per_m2": -2.57, "asymmetry": 0.43, "Vzz_axis": "at 33° to its shortest bond (to Y)", "isotope": "17O", "quadrupole_coupling_size_MHz": 1.59, "highest_NQR_line_MHz": 0.462}, "O4": {"Vzz_1e21_V_per_m2": -2.57, "asymmetry": 0.55, "Vzz_axis": "at 37° to its shortest bond (to Y)", "isotope": "17O", "quadrupole_coupling_size_MHz": 1.59, "highest_NQR_line_MHz": 0.453}, "O5": {"Vzz_1e21_V_per_m2": -2.45, "asymmetry": 0.55, "Vzz_axis": "at 89° to its shortest bond (to Ta)", "isotope": "17O", "quadrupole_coupling_size_MHz": 1.52, "highest_NQR_line_MHz": 0.433}, "O6": {"Vzz_1e21_V_per_m2": -0.61, "asymmetry": 0.97, "isotope": "17O", "quadrupole_coupling_size_MHz": 0.375, "highest_NQR_line_MHz": 0.1}, "O7": {"Vzz_1e21_V_per_m2": 1.61, "asymmetry": 0.79, "Vzz_axis": "at 71° to its shortest bond (to Ta)", "isotope": "17O", "quadrupole_coupling_size_MHz": 0.994, "highest_NQR_line_MHz": 0.272}, "O8": {"Vzz_1e21_V_per_m2": 1.9, "asymmetry": 0.8, "Vzz_axis": "at 69° to its shortest bond (to Ta)", "isotope": "17O", "quadrupole_coupling_size_MHz": 1.18, "highest_NQR_line_MHz": 0.322}, "O9": {"Vzz_1e21_V_per_m2": 2.03, "asymmetry": 0.83, "Vzz_axis": "at 70° to its shortest bond (to Ta)", "isotope": "17O", "quadrupole_coupling_size_MHz": 1.26, "highest_NQR_line_MHz": 0.342}, "O10": {"Vzz_1e21_V_per_m2": 2.42, "asymmetry": 0.8, "Vzz_axis": "at 47° to its shortest bond (to Ta)", "isotope": "17O", "quadrupole_coupling_size_MHz": 1.5, "highest_NQR_line_MHz": 0.41}, "O11": {"Vzz_1e21_V_per_m2": 2.1, "asymmetry": 0.8, "Vzz_axis": "at 41° to its shortest bond (to Ta)", "isotope": "17O", "quadrupole_coupling_size_MHz": 1.3, "highest_NQR_line_MHz": 0.355}, "O12": {"Vzz_1e21_V_per_m2": -2.96, "asymmetry": 0.84, "Vzz_axis": "at 71° to its shortest bond (to Ta)", "isotope": "17O", "quadrupole_coupling_size_MHz": 1.83, "highest_NQR_line_MHz": 0.498}, "O13": {"Vzz_1e21_V_per_m2": 1.78, "asymmetry": 0.74, "Vzz_axis": "at 67° to its shortest bond (to Ta)", "isotope": "17O", "quadrupole_coupling_size_MHz": 1.1, "highest_NQR_line_MHz": 0.303}, "O14": {"Vzz_1e21_V_per_m2": 1.8, "asymmetry": 0.74, "Vzz_axis": "at 66° to its shortest bond (to Ta)", "isotope": "17O", "quadrupole_coupling_size_MHz": 1.12, "highest_NQR_line_MHz": 0.308}, "O15": {"Vzz_1e21_V_per_m2": 1.87, "asymmetry": 0.93, "Vzz_axis": "at 72° to its shortest bond (to Ta)", "isotope": "17O", "quadrupole_coupling_size_MHz": 1.16, "highest_NQR_line_MHz": 0.31}, "O16": {"Vzz_1e21_V_per_m2": -1.76, "asymmetry": 0.22, "Vzz_axis": "at 88° to its shortest bond (to Ta)", "isotope": "17O", "quadrupole_coupling_size_MHz": 1.09, "highest_NQR_line_MHz": 0.323}, "O17": {"Vzz_1e21_V_per_m2": 4.51, "asymmetry": 0.2, "Vzz_axis": "at 50° to its shortest bond (to Ta)", "isotope": "17O", "quadrupole_coupling_size_MHz": 2.79, "highest_NQR_line_MHz": 0.831}, "O18": {"Vzz_1e21_V_per_m2": -2.47, "asymmetry": 0.56, "Vzz_axis": "at 88° to its shortest bond (to Ta)", "isotope": "17O", "quadrupole_coupling_size_MHz": 1.53, "highest_NQR_line_MHz": 0.435}}}, "structure": {"cell": {"a": 6.388, "b": 6.382, "c": 18.588, "alpha": 89.93, "beta": 90.02, "gamma": 70.53}, "sites": [["Y", "1a", 0, 0, 0], ["Y", "1g", 0, 0.5, 0.5], ["Y", "2i", -0.0052, 0.0098, 0.3945], ["Y", "2i", -0.0179, 0.017, 0.8012], ["Y", "2i", 0.0316, 0.5038, 0.3015], ["Y", "2i", 0.0347, 0.5016, 0.899], ["Y", "2i", 0.5005, 0.9641, 0.0996], ["Y", "2i", 0.4966, 0.9685, 0.7002], ["Ta", "1e", 0.5, 0.5, 0], ["Ta", "1f", 0.5, 0, 0.5], ["Ta", "2i", 0.4977, 0.5009, 0.4113], ["Ta", "2i", 0.5017, 0.4967, 0.2039], ["O", "2i", 0.1305, 0.1296, 0.0992], ["O", "2i", 0.1301, 0.1282, 0.7052], ["O", "2i", 0.1398, 0.138, 0.3019], ["O", "2i", 0.1362, 0.1375, 0.899], ["O", "2i", 0.1567, 0.623, 0.4061], ["O", "2i", 0.1708, 0.1119, 0.4907], ["O", "2i", 0.1751, 0.5735, 0.1905], ["O", "2i", 0.178, 0.5706, 0.013], ["O", "2i", 0.1797, 0.5715, 0.7854], ["O", "2i", 0.1762, 0.5826, 0.606], ["O", "2i", 0.4037, 0.3695, 0.4987], ["O", "2i", 0.4, 0.8565, 0.5922], ["O", "2i", 0.4185, 0.8254, 0.2121], ["O", "2i", 0.4251, 0.8234, 0.9877], ["O", "2i", 0.4436, 0.8158, 0.8126], ["O", "2i", 0.4349, 0.4369, 0.8987], ["O", "2i", 0.4499, 0.8258, 0.3956], ["O", "2i", 0.4436, 0.4387, 0.3064]], "relaxed_in": "r²SCAN", "starting_structure": "a calculated one from the Materials Project"}, "ground_state": {"method": "r²SCAN", "program": "dft", "energy_above_hull_meV_per_atom": 30, "magnetic_order": "none"}, "notes_on_the_results": {"notes": ["By Löwdin's projections, O12's p orbital along the axis of Vzz holds 1.70 electrons, and the two across it 1.65 each on average; O17's p orbital along the axis of Vzz holds 1.61 electrons, and the two across it 1.69 each on average; O4's p orbital along the axis of Vzz holds 1.70 electrons, and the two across it 1.67 each on average. These counts move charge from anions to cations, so they compare only between sites with like neighbours, and to about 0.03 electron. In our tests an imbalance of under 0.2 electron followed the gradient poorly.", "Where the asymmetry is near 1, Vzz's sign and axis say little."]}, "run_times": {"this_property": ["r²SCAN single point with electric field gradients (56 atoms, 50 k-points): 28 s on 16 vCPUs (AMD EPYC).", "r²SCAN single point (56 atoms, 50 k-points): 77 s on 16 vCPUs (AMD EPYC).", "Together these used 28 vCPU-minutes."]}}